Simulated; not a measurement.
{"material": "YGa on GaN(10-10)", "family": "contacts to nitride semiconductors", "design": {"semiconductor": "GaN", "face": "(10-10)", "contact": "YGa"}, "name": "YGa on GaN(10-10)", "semiconductor": "GaN", "semiconductor_face": "(10-10)", "contact": "YGa", "contact_structure": "relaxed from COD 2310244", "contact_space_group": "Cmcm", "spin": "none, so any magnetic order is left out", "terminating_element": null, "segregated_element": null, "method": "Periodic cells of alternating semiconductor and contact, each with two interfaces and its own orientation of the contact, which takes the strain. The learned potential PET-MAD chose each cell's endings and arrangement. Our DFT code then relaxed all but the semiconductor's middle in r²SCAN (PAW, 480 eV). A barrier joins r²SCAN's Fermi level to the bulk's HSE06 band edges through the electrostatic potential in that middle, with spin–orbit coupling in the valence edge. It and the interface energy are means of the cell's two interfaces. The interface energy is against the bulk semiconductor and the strained contact, whose strain energy is the learned potential's, at the chemical potentials given, which are in the middle of any range that is left free, and against the pure element for any added atoms. That with no reservoir has each cell at the potentials that favour it least, of those that the two crystals allow. A relaxation has settled once its forces are under 0.12 eV/Å and the next step promises under 0.03 eV, or once they are under 0.35 eV/Å and two steps have gained under 0.03 eV.", "check_against_measurements": {"summary": "This method failed its comparison with measurements on such contacts. Against published electron barriers of 13 contacts on GaN and AlN, it was 1.16 eV off (root mean square), though studies of n-type and p-type layers differ by more than that among themselves. Within one study, the difference between two contacts was 1.00 eV off, which is worse than the 0.42 eV of predicting none. AlGaN₂, BN, most compounds and interface energies are unchecked. That comparison came before the search was made to favour stoichiometric faces, and a rerun of most of its cases was still worse than predicting none. The calculated gaps of GaN and AlN are 3.15 and 5.61 eV, against a measured 3.43 (Liu et al., MRS Proceedings) and 6.02 (Physical Review B 82, 075208, 2010). So these values are this method's, and aren't known to be a real contact's.", "properties": {}}, "notes": ["with one cell, the barrier is that of the arrangement found, and another search could give a different one", "every interface is clean and at 0 K; the search lets the outer 3 to 4 Å of each crystal mix, which for a reactive metal can take up most or all of the contact, as that may be only 11 Å thick", "the search is short and can miss the lowest arrangement, and the barriers have no image lowering or band bending", "the k-mesh is shifted to leave out the zone's centre, so states at a band's very edge aren't sampled; a negative barrier means that the Fermi level lies in the band, and its size is rough", "VASP supplied the band edges' small steps from the k-mesh to the true extrema, and the spin–orbit shift", "in choosing the cells, any more or less N than a stoichiometric face has was priced at whichever end of the semiconductor's range of chemical potentials favours it least"], "electron_barrier_eV": 0.92, "hole_barrier_eV": 2.23, "hse06_band_gap_eV": 3.15, "interface_energy_J_per_m2": 0.63, "interface_energy_with_no_reservoir_J_per_m2": 0.87, "values_are": "means over the cells", "cells_without_a_result": 0, "barrier_standard_error_eV": 0.27, "barrier_standard_error_is": "from the 0.27 eV by which such a contact's cells usually scatter", "chemical_potentials_against_the_elements_eV": {"Ga": -0.65, "N": -0.65, "Y": -0.9}, "cells": [{"contact_face": "(001)", "contact_strains_percent": [-2.1, -4.2], "area_angstrom2": 66.2, "formula": "Ga84N66Y21", "electron_barrier_eV": 0.92, "hole_barrier_eV": 2.23, "interface_energy_J_per_m2": 0.63, "rough_electron_barriers_at_the_semiconductors_upper_and_lower_faces_from_the_field_in_its_middle_eV": [0.84, 1.01], "k_mesh": [4, 4, 1], "largest_force_eV_per_angstrom": 0.094, "relaxation_settled": true, "thickest_mixed_layer_angstrom": 0.4, "contact_atoms": 41, "contact_atoms_over_3.6_angstrom_from_the_semiconductors": 26, "structure_from_the_learned_potential": {"lattice_angstrom": [[6.377, 5.194, 0.0], [-6.377, 5.194, 0.0], [3.225, -2.472, 36.904]], "species": ["Y", "Y", "Ga", "Ga", "Ga", "Y", "Ga", "Ga", "Ga", "Y", "N", "Y", "Y", "N", "Ga", "Ga", "Ga", "Ga", "N", "N", "N", "N", "N", "Ga", "Ga", "N", "N", "Ga", "Ga", "Ga", "Ga", "Ga", "Ga", "N", "N", "N", "N", "N", "N", "N", "N", "Ga", "Ga", "Ga", "Ga", "Ga", "N", "Ga", "N", "Ga", "N", "Ga", "N", "Ga", "N", "Ga", "N", "Ga", "N", "Ga", "N", "Ga", "N", "Ga", "N", "Ga", "N", "Ga", "N", "Ga", "N", "Ga", "N", "Ga", "N", "Ga", "N", "Ga", "N", "Ga", "N", "Ga", "N", "Ga", "N", "Ga", "N", "Ga", "N", "Ga", "N", "Ga", "N", "Ga", "N", "Ga", "N", "Ga", "N", "Ga", "N", "Ga", "N", "Ga", "N", "Ga", "N", "Ga", "N", "Ga", "Ga", "Ga", "Ga", "N", "N", "N", "N", "N", "N", "N", "N", "Ga", "Ga", "Ga", "Ga", "Ga", "Ga", "Ga", "Ga", "N", "N", "N", "N", "N", "N", "N", "Ga", "Ga", "Ga", "N", "Ga", "Y", "Y", "Y", "N", "Ga", "Ga", "Y", "Y", "Ga", "Ga", "Y", "Ga", "Ga", "Ga", "Ga", "Y", "Y", "Y", "Y", "Y", "Y", "Ga", "Ga", "Ga", "Ga", "Ga", "Ga", "Y", "Y", "Y"], "cartesian_positions_angstrom": [[-5.816, 5.12, -14.536], [2.573, 5.115, -14.531], [-1.622, 2.228, -14.418], [0.598, 7.412, -14.391], [2.543, 2.211, -14.386], [-1.616, 5.18, -14.39], [4.754, 5.669, -12.718], [0.549, 5.706, -12.505], [-3.777, 5.706, -12.506], [-1.611, 8.008, -12.261], [-1.604, 5.704, -12.089], [2.762, 7.968, -12.009], [0.333, 2.783, -11.974], [-1.586, 3.19, -10.247], [4.783, 5.218, -10.197], [-1.598, 5.166, -10.171], [1.549, 5.175, -10.119], [-4.742, 5.175, -10.119], [1.538, 3.209, -10.102], [1.645, 8.403, -10.097], [-1.596, 8.446, -10.074], [3.174, 5.825, -9.237], [0.01, 0.631, -9.233], [-3.209, 7.792, -9.218], [0.016, 7.79, -9.216], [-3.159, 5.828, -9.195], [-0.034, 5.827, -9.195], [3.234, 7.782, -9.12], [-0.04, 2.587, -9.105], [3.184, 5.173, -7.364], [0.003, 10.366, -7.361], [-3.177, 5.202, -7.346], [-0.012, 5.203, -7.345], [3.178, 3.224, -7.366], [0.008, 8.418, -7.365], [-3.171, 3.239, -7.326], [-0.017, 3.241, -7.318], [4.781, 5.824, -6.454], [1.596, 5.829, -6.448], [-4.785, 5.829, -6.447], [-1.596, 5.839, -6.425], [-1.595, 7.794, -6.444], [1.591, 7.786, -6.431], [1.6, 2.591, -6.428], [-1.595, 2.584, -6.397], [1.595, 5.195, -4.594], [1.594, 3.239, -4.6], [-1.594, 5.198, -4.586], [-1.595, 3.242, -4.585], [4.783, 5.19, -4.594], [-1.595, 8.432, -4.606], [-4.783, 5.194, -4.594], [1.595, 8.432, -4.602], [0.0, 2.599, -3.682], [0.0, 0.642, -3.682], [-3.188, 2.599, -3.682], [3.188, 5.836, -3.682], [3.188, 2.599, -3.682], [-3.188, 5.836, -3.682], [0.0, 7.792, -3.682], [0.0, 5.836, -3.682], [3.188, 5.196, -1.841], [3.188, 3.239, -1.841], [0.0, 5.196, -1.841], [0.0, 3.239, -1.841], [0.0, 0.002, -1.841], [0.0, 8.433, -1.841], [-3.188, 5.196, -1.841], [-3.188, 3.239, -1.841], [1.594, 2.599, -0.92], [-4.783, 5.836, -0.92], [-1.594, 2.599, -0.92], [4.783, 5.836, -0.92], [-1.594, 7.792, -0.92], [-1.594, 5.836, -0.92], [1.594, 7.792, -0.92], [1.594, 5.836, -0.92], [4.783, 5.196, 0.92], [-1.594, 8.433, 0.92], [1.594, 5.196, 0.92], [1.594, 3.239, 0.92], [-4.783, 5.196, 0.92], [1.594, 8.433, 0.92], [-1.594, 5.196, 0.92], [-1.594, 3.239, 0.92], [3.188, 2.599, 1.841], [-3.188, 5.836, 1.841], [0.0, 2.599, 1.841], [0.0, 0.642, 1.841], [0.0, 7.792, 1.841], [0.0, 5.836, 1.841], [-3.188, 2.599, 1.841], [3.188, 5.836, 1.841], [0.0, 0.002, 3.682], [0.0, 8.433, 3.682], [3.188, 5.196, 3.682], [3.188, 3.239, 3.682], [-3.188, 5.196, 3.682], [-3.188, 3.239, 3.682], [0.0, 5.196, 3.682], [0.0, 3.239, 3.682], [-1.592, 7.795, 4.6], [-1.597, 5.838, 4.599], [1.595, 2.604, 4.586], [-4.783, 5.841, 4.582], [1.595, 7.789, 4.596], [1.594, 5.838, 4.6], [-1.596, 2.601, 4.6], [4.785, 5.838, 4.599], [-4.782, 5.184, 6.389], [-1.593, 5.194, 6.423], [4.783, 5.194, 6.423], [1.595, 5.204, 6.434], [1.595, 3.249, 6.424], [-1.604, 3.238, 6.462], [-1.583, 8.432, 6.462], [1.595, 8.428, 6.46], [-3.213, 5.843, 7.316], [0.024, 0.649, 7.317], [-0.014, 5.834, 7.344], [3.202, 5.834, 7.343], [0.014, 2.612, 7.348], [-3.2, 7.806, 7.349], [3.182, 7.781, 7.386], [0.009, 7.781, 7.387], [-3.237, 5.207, 9.104], [0.051, 10.401, 9.104], [3.22, 5.198, 9.179], [-0.03, 5.197, 9.181], [0.027, 3.239, 9.192], [3.164, 3.239, 9.195], [-3.22, 3.255, 9.284], [0.035, 8.449, 9.284], [1.594, 5.852, 9.988], [-1.646, 5.85, 10.056], [4.834, 5.849, 10.058], [-1.582, 2.627, 10.146], [-1.601, 7.822, 10.148], [1.595, 2.622, 10.238], [-4.781, 5.803, 10.294], [1.598, 7.789, 10.288], [-2.827, 5.534, 11.932], [6.025, 5.536, 11.932], [1.607, 5.464, 12.131], [1.604, 7.76, 12.34], [-0.562, 3.218, 12.409], [3.77, 3.215, 12.413], [-0.171, 7.898, 13.878], [-2.994, 2.705, 13.882], [-0.617, 4.95, 14.166], [3.825, 4.949, 14.167], [1.601, 2.726, 14.248], [-4.773, 5.129, 14.397], [-0.572, 3.442, 16.255], [3.779, 3.441, 16.253], [1.604, 8.576, 16.236], [5.823, 5.663, 16.232], [-2.614, 5.664, 16.229], [1.604, 5.62, 16.263], [-0.511, 7.944, 18.338], [-2.657, 2.751, 18.339], [1.605, 2.748, 18.267], [-0.525, 4.998, 18.344], [3.736, 4.998, 18.345], [-4.772, 4.962, 18.284], [-0.519, 3.416, 20.37], [3.73, 3.417, 20.371], [1.603, 8.603, 20.391], [5.889, 5.629, 20.39], [-2.677, 5.628, 20.392], [1.605, 5.615, 20.453]]}, "structure_relaxed_in_r2scan": {"lattice_angstrom": [[6.377, 5.194, 0.0], [-6.377, 5.194, 0.0], [3.209, -2.45, 36.854]], "species": ["Y", "Y", "Ga", "Ga", "Ga", "Y", "Ga", "Ga", "Ga", "Y", "N", "Y", "Y", "N", "Ga", "Ga", "Ga", "Ga", "N", "N", "N", "N", "N", "Ga", "Ga", "N", "N", "Ga", "Ga", "Ga", "Ga", "Ga", "Ga", "N", "N", "N", "N", "N", "N", "N", "N", "Ga", "Ga", "Ga", "Ga", "Ga", "N", "Ga", "N", "Ga", "N", "Ga", "N", "Ga", "N", "Ga", "N", "Ga", "N", "Ga", "N", "Ga", "N", "Ga", "N", "Ga", "N", "Ga", "N", "Ga", "N", "Ga", "N", "Ga", "N", "Ga", "N", "Ga", "N", "Ga", "N", "Ga", "N", "Ga", "N", "Ga", "N", "Ga", "N", "Ga", "N", "Ga", "N", "Ga", "N", "Ga", "N", "Ga", "N", "Ga", "N", "Ga", "N", "Ga", "N", "Ga", "N", "Ga", "N", "Ga", "Ga", "Ga", "Ga", "N", "N", "N", "N", "N", "N", "N", "N", "Ga", "Ga", "Ga", "Ga", "Ga", "Ga", "Ga", "Ga", "N", "N", "N", "N", "N", "N", "N", "Ga", "Ga", "Ga", "N", "Ga", "Y", "Y", "Y", "N", "Ga", "Ga", "Y", "Y", "Ga", "Ga", "Y", "Ga", "Ga", "Ga", "Ga", "Y", "Y", "Y", "Y", "Y", "Y", "Ga", "Ga", "Ga", "Ga", "Ga", "Ga", "Y", "Y", "Y"], "cartesian_positions_angstrom": [[-5.795, 5.092, -14.481], [2.586, 5.091, -14.481], [-1.604, 2.182, -14.432], [0.603, 7.361, -14.409], [2.566, 2.166, -14.41], [-1.604, 5.141, -14.336], [4.771, 5.655, -12.665], [0.547, 5.707, -12.48], [-3.754, 5.709, -12.48], [-1.603, 7.98, -12.268], [-1.603, 5.692, -12.06], [2.823, 7.957, -11.983], [0.336, 2.765, -11.974], [-1.595, 3.206, -10.239], [4.779, 5.218, -10.193], [-1.598, 5.179, -10.143], [1.551, 5.2, -10.15], [-4.746, 5.2, -10.149], [1.537, 3.236, -10.097], [1.646, 8.43, -10.097], [-1.597, 8.45, -10.079], [3.17, 5.843, -9.235], [0.012, 0.649, -9.235], [-3.211, 7.802, -9.222], [0.017, 7.802, -9.222], [-3.166, 5.841, -9.181], [-0.029, 5.841, -9.181], [3.225, 7.798, -9.117], [-0.04, 2.604, -9.113], [3.18, 5.181, -7.378], [0.004, 10.374, -7.377], [-3.182, 5.212, -7.348], [-0.01, 5.212, -7.348], [3.178, 3.235, -7.362], [0.007, 8.429, -7.362], [-3.172, 3.25, -7.317], [-0.019, 3.251, -7.315], [4.781, 5.829, -6.46], [1.597, 5.837, -6.444], [-4.789, 5.836, -6.444], [-1.596, 5.846, -6.423], [-1.596, 7.8, -6.449], [1.588, 7.792, -6.433], [1.598, 2.598, -6.432], [-1.596, 2.589, -6.4], [1.595, 5.196, -4.6], [1.594, 3.24, -4.597], [-1.594, 5.2, -4.592], [-1.594, 3.242, -4.582], [4.782, 5.192, -4.605], [-1.594, 8.433, -4.603], [-4.784, 5.196, -4.6], [1.595, 8.434, -4.598], [0.0, 2.599, -3.682], [0.0, 0.642, -3.682], [-3.188, 2.599, -3.682], [3.188, 5.836, -3.682], [3.188, 2.599, -3.682], [-3.188, 5.836, -3.682], [0.0, 7.792, -3.682], [0.0, 5.836, -3.682], [3.188, 5.196, -1.841], [3.188, 3.239, -1.841], [0.0, 5.196, -1.841], [0.0, 3.239, -1.841], [0.0, 0.002, -1.841], [0.0, 8.433, -1.841], [-3.188, 5.196, -1.841], [-3.188, 3.239, -1.841], [1.594, 2.599, -0.92], [-4.783, 5.836, -0.92], [-1.594, 2.599, -0.92], [4.783, 5.836, -0.92], [-1.594, 7.792, -0.92], [-1.594, 5.836, -0.92], [1.594, 7.792, -0.92], [1.594, 5.836, -0.92], [4.783, 5.196, 0.92], [-1.594, 8.433, 0.92], [1.594, 5.196, 0.92], [1.594, 3.239, 0.92], [-4.783, 5.196, 0.92], [1.594, 8.433, 0.92], [-1.594, 5.196, 0.92], [-1.594, 3.239, 0.92], [3.188, 2.599, 1.841], [-3.188, 5.836, 1.841], [0.0, 2.599, 1.841], [0.0, 0.642, 1.841], [0.0, 7.792, 1.841], [0.0, 5.836, 1.841], [-3.188, 2.599, 1.841], [3.188, 5.836, 1.841], [0.0, 0.002, 3.682], [0.0, 8.433, 3.682], [3.188, 5.196, 3.682], [3.188, 3.239, 3.682], [-3.188, 5.196, 3.682], [-3.188, 3.239, 3.682], [0.0, 5.196, 3.682], [0.0, 3.239, 3.682], [-1.591, 7.795, 4.607], [-1.597, 5.838, 4.597], [1.594, 2.603, 4.59], [-4.783, 5.84, 4.582], [1.594, 7.789, 4.604], [1.594, 5.838, 4.597], [-1.597, 2.601, 4.606], [4.786, 5.838, 4.597], [-4.782, 5.187, 6.397], [-1.594, 5.199, 6.429], [4.783, 5.198, 6.429], [1.594, 5.206, 6.438], [1.595, 3.251, 6.422], [-1.606, 3.242, 6.46], [-1.582, 8.436, 6.461], [1.594, 8.43, 6.461], [-3.212, 5.846, 7.32], [0.023, 0.652, 7.32], [-0.011, 5.84, 7.339], [3.2, 5.84, 7.34], [0.012, 2.614, 7.35], [-3.201, 7.808, 7.351], [3.181, 7.784, 7.395], [0.008, 7.784, 7.395], [-3.234, 5.211, 9.12], [0.046, 10.405, 9.12], [3.217, 5.201, 9.183], [-0.027, 5.201, 9.183], [0.023, 3.246, 9.181], [3.165, 3.246, 9.183], [-3.218, 3.258, 9.275], [0.032, 8.452, 9.275], [1.595, 5.844, 9.992], [-1.639, 5.858, 10.059], [4.828, 5.858, 10.061], [-1.58, 2.633, 10.14], [-1.607, 7.827, 10.14], [1.593, 2.629, 10.241], [-4.782, 5.811, 10.285], [1.596, 7.783, 10.278], [-2.833, 5.561, 11.946], [6.031, 5.562, 11.946], [1.607, 5.49, 12.148], [1.604, 7.775, 12.317], [-0.596, 3.228, 12.392], [3.806, 3.224, 12.399], [-0.159, 7.925, 13.892], [-3.005, 2.733, 13.89], [-0.604, 4.954, 14.167], [3.812, 4.954, 14.17], [1.602, 2.707, 14.199], [-4.774, 5.127, 14.416], [-0.567, 3.431, 16.22], [3.775, 3.432, 16.22], [1.605, 8.564, 16.235], [5.821, 5.662, 16.224], [-2.613, 5.663, 16.221], [1.603, 5.589, 16.244], [-0.531, 7.915, 18.318], [-2.637, 2.721, 18.318], [1.604, 2.717, 18.216], [-0.514, 4.971, 18.327], [3.721, 4.971, 18.328], [-4.772, 4.907, 18.268], [-0.503, 3.376, 20.338], [3.712, 3.377, 20.339], [1.605, 8.58, 20.385], [5.871, 5.589, 20.343], [-2.662, 5.589, 20.343], [1.603, 5.597, 20.435]]}}], "notes_on_the_results": {"notes": ["the search could add or remove atoms at the chemical potentials given, as if from a reservoir, and the interface energy includes what that gained; had the two crystals been their only source, with pure elements left over, the same cells would give 0.87 J/m², or less if those elements reacted in turn"]}, "run_times": ["structure search with the learned potential PET-MAD (171 atoms): 648 s on 16 vCPUs (AMD EPYC).", "r²SCAN relaxation in our DFT code (171 atoms): 283 s on 16 vCPUs (Intel Xeon).", "r²SCAN single point in our DFT code (171 atoms): 1,714 s on 16 vCPUs (Intel Xeon)."]}